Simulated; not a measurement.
{"formula": "FePd6Ag", "space_group": "P4/mmm", "property": "magnetic ground state among collinear orders", "method": {"name": "r²SCAN", "program": "dft", "known_error": "On metals of V to Ni other than oxides and halides in our tests, it told rightly whether a magnet has a net moment or is an antiferromagnet in 82 of 96, made strong magnets' net moments 14% too large on average, and gave moments to 13 of 22 that have no magnetic order. Its competing phases and elements may have used any of our builds. Put on one zero, their energies agreed within 0.13 meV per atom in nine of ten, but about one magnetic run in fifty ended in another state."}, "notes": ["The moments are spins alone, and a site's is that within a sphere whose radius is about 0.4 of its atom's shortest bond.", "A label such as Pd1 counts that element's sites, in the structure's order.", "Moments that are too large can reverse the polarisation's sign, as they do in iron.", "r²SCAN puts the magnetic metals Cr, Fe and Co too low in energy beside many of their compounds, so one that has been made can seem unstable, most of all where that element is among its competing phases.", "In our tests r²SCAN made most magnetic metals' net moments too large, a few by over half. A weak moment can be several times too large, and even a large one may not be real."], "caution": "Some of these results are doubtful; see the notes after them.", "values": {"magnetic_order": "ferromagnetic", "kind_of_order_is_decided_in_this_method": true, "net_moment_μB_per_formula_unit": 5.23, "magnetisation_T": 0.51, "site_moments_μB": {"Fe": 3.56, "Pd1": 0.37, "Pd2": 0.24, "Pd3": 0.32}, "spin_polarisation_at_fermi_level_percent": -56, "list_of_orders": [{"order": "parallel spins", "energy_meV_per_magnetic_atom": 0}, {"order": "spins opposed in none of the Fe–Fe pairs at 3.92 Å and all at 7.78 Å", "energy_meV_per_magnetic_atom": 7.1}, {"order": "spins opposed in 1/4 of the Fe–Fe pairs at 3.92 Å and none at 7.78 Å", "energy_meV_per_magnetic_atom": 74}, {"order": "spins opposed in half of the Fe–Fe pairs at 3.92 Å and all at 7.78 Å", "energy_meV_per_magnetic_atom": 127}, {"order": "spins opposed in all of the Fe–Fe pairs at 3.92 Å and none at 7.78 Å", "energy_meV_per_magnetic_atom": 184}]}, "structure": {"cell": {"a": 3.917, "c": 7.78}, "sites": [["Fe", "1a", 0, 0, 0], ["Pd", "1c", 0.5, 0.5, 0], ["Pd", "1d", 0.5, 0.5, 0.5], ["Pd", "4i", 0, 0.5, 0.2383], ["Ag", "1b", 0, 0, 0.5]], "relaxed_in": "r²SCAN", "starting_structure": "a calculated one from the Alexandria database"}, "ground_state": {"method": "r²SCAN", "program": "dft", "energy_above_hull_meV_per_atom": 21}, "notes_on_the_results": {"notes": ["By their coarse meshes of k-points, the list's energies can be several meV off.", "The polarisation is averaged over about 0.1 eV, and is negative since it favours the minority spin.", "This is the lowest state found from nine collinear starts. The list's distances and energies, per Fe, are from rougher runs with fewer k-points, on the structure relaxed from parallel spins. With the two compared states relaxed and with the full k-points, the best other state lies 14.7 meV per Fe higher. The list leaves out further states, from +135 up."]}}